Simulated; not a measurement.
{"formula": "SnTe", "space_group": "Fm-3m", "property": "the elastic constants, and the bulk, shear and Young's moduli", "method": {"name": "small strains, starting from the crystal as relaxed in rVV10", "program": "VASP 6.6.1", "run_in": "rVV10", "as_run": ["VASP strained the relaxed crystal, in rVV10."], "in_general": "The cell is strained slightly along each independent direction, its atoms are relaxed, and the elastic constants are read from the stresses, in the ground state's own method and magnetic order. The moduli are Hill's means for a dense polycrystal at 0 K. They say how a perfect crystal gives at first, and nothing of when it yields or breaks. Our DFT code, VASP or ABINIT gives the forces and stresses, and our own scripts fit the constants to them. Outside our DFT code they also relax the atoms, and they correct VASP's stress for its cutoff."}, "notes": ["VASP strained the relaxed crystal, in rVV10."], "caution": "Some of these results are doubtful; see the notes after them.", "values": {"bulk_modulus_in_GPa": 41, "shear_modulus_in_GPa": 27, "Young's_modulus_in_GPa": 66}, "structure": {"cell": {"a": 6.472}, "sites": [["Sn", "4a", 0, 0, 0], ["Te", "4b", 0.5, 0.5, 0.5]], "relaxed_in": "rVV10", "starting_structure": "a measured one from the Crystallography Open Database"}, "notes_on_the_results": {"notes": ["Elastic constants in GPa (atoms relaxed under strains of about 1%): C₁₁ = 113, C₁₂ = 4.6, C₄₄ = 15.9.", "A polycrystal, by Hill's mean: bulk modulus 40.7 GPa, shear modulus 26.7 GPa, Young's modulus 65.7 GPa, Poisson's ratio 0.23. The crystal is so anisotropic that the mean is only a rough guide, since Reuss's and Voigt's bounds put the shear modulus between 22.1 and 31.2 GPa."]}, "run_times": {"this_calculation": ["The learned potential PET-OMat, finite-difference Hessian to precondition DFT's relaxation, 2 runs (2 atoms): 1 s each on 4 vCPUs (AMD EPYC).", "VASP, rVV10 relaxation in a fixed cell for the elastic constants, 2 runs (2 atoms, 9×9×9 k-mesh, 1 step): 30 to 36 s each on 16 vCPUs (AMD EPYC).", "Together these used 18 vCPU-minutes."]}}